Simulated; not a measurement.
{"property": "formation energy and charge levels of a defect in a 2D semiconductor or insulator", "host": "monolayer MoSe₂ (2H)", "formula": "MoSe2", "defect": "Nb on a site of Mo beside O on a site of Se", "symbol": "Nb_Mo–O_Se", "series": ["Atoms on a site of Mo, beside O on a site of Se, in monolayer MoSe₂, with what is put in changing", "Monolayers with Nb on the site of a cation beside O on the site of an anion, with the host changing"], "method": "Plane-wave PAW DFT in our DFT code, on a free-standing monolayer that repeats only in its plane, with no symmetry and no vibrations. r²SCAN+rVV10 made 60 rough relaxations in a cell of 48 sites at one k-point, from different sites, remade bonds, random moves and net spins, and from the lowest neutral shapes among 120 relaxations in the learned potential PET-MAD and in another. r²SCAN+rVV10 relaxed the lowest few at each charge in the main cell of 108 sites at Γ, and HSE06, which has no dispersion here, relaxed the lowest few of those, and each charge's shape at the next. r²SCAN+rVV10 also tried HSE06's lowest. rev-vdW-DF2 relaxed only r²SCAN+rVV10's lowest, or failing that HSE06's. Each of these three functionals has its own lattice, which is held. Forces were brought under 0.025 eV/Å. The charges from −2 to +2 were tried. The screened hybrid is a single point on HSE06's structure. It is r²SCAN with a share of exact exchange that follows the sheet's calculated screening, from 6% at short range to 100% at long range. Spin–orbit coupling is only in the values that name it, which are single points with any moment along the normal. Each listed charge's lowest state in the main cell was tested by our DFT code's search for lower electronic states. A charged cell is corrected to a lone defect by our own form of the dielectric-slab correction (after Komsa and others, Phys. Rev. X 4, 031044), with r²SCAN+rVV10's static polarisabilities and the far atoms' potentials.", "lab_check_and_known_error": "This kind missed its lab check for levels, sites and ionisation energies, and passed it for the type of doping. The levels were measured by tunnelling in Mo and W dichalcogenides on substrates, while these sheets are free, and are themselves uncertain by 0.1 to 0.35 eV. With spin–orbit shifts added, HSE06's one-electron levels missed 21 measured depths by 0.30 eV on average (14% of the gap, against a mark of 10%), mostly by being shallower, and ordered 87% of clearly different pairs rightly. Its charge transition levels missed 12 by 0.29 eV (15%), the screened hybrid's by 0.27 (14%), and both ordered only 55% rightly. HSE06 had the measured type of doping in 24 of 26 cases, and the site, shape or spin in 10 of 14, some of them measured on thicker crystals, and two hosts' ionisation energies missed by 3% on average. Before doubtful measurements were set aside those were 25 of 29, 10 of 15 and, for three hosts, 6%. No formation energy was checked against a measurement. In r²SCAN+rVV10, and mostly in Mo and W dichalcogenides, a cell about twice as large moved formation energies and levels by 0.02 eV on average (under 1% of the mean energy or gap), though a shallow carrier's can move by 0.2. In that functional VASP repeated 49 formation energies to 0.02 eV on average (0.7% of their mean size), and 99 levels to under 0.01 eV (0.3% of the gap). In 59 cases from across this kind, a search with three times the starts found an HSE06 state that was over 0.1 eV lower (4% of a typical gap) at 10 of 195 charges, by up to 0.85 eV, though at none in a Mo or W dichalcogenide.", "definitions": "A defect counts as named while its guests stay near their sites and no other atom leaves its own by most of a bond. Other defects of the same atoms, such as swaps, weren't searched in full. Charge transition levels are thermodynamic, between the lowest shapes and spins found at each charge, and include the weakly screened energy of charging a sheet in vacuum. Of the band gaps, only the screened hybrid's and G₀W₀'s have that energy too, so a level just beyond another method's edge (a negative depth) can be inside a free sheet's gap. The screened hybrid's depths can be a few tenths of an eV too large, as its gap is mostly wider than G₀W₀'s and lacks spin–orbit coupling. A substrate or a dielectric would narrow the gap, and make donors and acceptors shallower. A carrier spreads over the cell if its mean weight on the outer half of the atoms is over 60% of that on all. A charge that is only such a carrier isn't counted, and a method that doesn't hold a charge has no value for its levels. A defect that is positive at mid-gap acts as a donor, and one that is negative as an acceptor, while a neutral one may still be a deep trap. There two charges are given where a level lies within 0.1 eV, and a neutral defect's spread carrier counts as given up. The screening length is 2π times the in-plane polarisability. One-electron levels are Kohn–Sham eigenvalues above that method's valence band, aligned by the far atoms with no charge correction. They're among the ten bands on either side of the last filled one, less those that spread over the cell. Without spin or spin–orbit coupling each holds two electrons. HSE06's solid reservoirs have r²SCAN+rVV10's cells, which are scaled to its own minimum unless they hold layers, chains or molecules. In a limit that is rich in one of the host's elements, the monolayer sets the other's, and no further compound is considered. A method in which the monolayer is unstable against its elements has no such limits. Heights count from the bent sheet, and nearest atoms are in Å from the defect's middle, with z along the normal. Moments are Hirshfeld's. A small v is a vacancy.", "notes": ["At the charge +2, r²SCAN+rVV10 didn't hold a further hole at the defect.", "At the charge -2, r²SCAN+rVV10 didn't hold a further electron at the defect."], "host_values": {"lattice_constants_Å": {"HSE06": [3.281], "r²SCAN+rVV10": [3.304], "rev-vdW-DF2": [3.304]}, "bonds_in_HSE06_Å": {"Mo–Se": [2.51]}, "band_gap_eV": {"HSE06": 1.98, "screened hybrid": 2.44, "r²SCAN+rVV10": 1.57, "rev-vdW-DF2": 1.49, "r²SCAN+rVV10 with spin–orbit coupling": 1.46, "G₀W₀ from r²SCAN, on HSE06's structure": 2.18}, "valence_band_from_the_vacuum_eV": {"HSE06": -5.72, "screened hybrid": -5.99, "r²SCAN+rVV10": -5.58, "rev-vdW-DF2": -5.53, "r²SCAN+rVV10 with spin–orbit coupling": -5.48}, "static_screening_length_in_r²SCAN+rVV10_Å": 49.5, "carriers_trapped_by_the_perfect_sheet": {"about": "In the same cells and methods, the sheet with no defect was searched for a pair of holes or of electrons that traps itself, from joined atoms and broken bonds, and in HSE06 for a single carrier, from a few distortions. A positive depth means that they are lower trapped than in the band, and a negative one that the state is metastable. No barrier to trapping was calculated, and none of this was checked against a measurement.", "states": [{"carriers": "an electron", "structure_in_HSE06": "No bond is made or broken. The largest moment is 0.53 μB, on Mo.", "transition": "(0/-1)", "below_the_conduction_band_eV": {"HSE06": -0.29, "screened hybrid": -0.07}}]}, "formation_energy_eV_per_formula_unit": {"HSE06": -2.31, "r²SCAN+rVV10": -2.05, "rev-vdW-DF2": -1.85}}, "formation_energy_when_neutral_eV": {"from bcc Nb, O₂ gas, bcc Mo and solid Se (P3_121)": {"HSE06": -2.0, "r²SCAN+rVV10": -2.36, "rev-vdW-DF2": -2.26}, "on the two limits": "They are lower bounds, since a guest's own compounds with the host's elements may form first, which can raise them by several eV.", "Mo-rich, with Nb from bcc Nb and O from O₂ gas": {"HSE06": -3.16, "r²SCAN+rVV10": -3.38, "rev-vdW-DF2": -3.19}, "Se-rich, with Nb from bcc Nb and O from O₂ gas": {"HSE06": -4.31, "r²SCAN+rVV10": -4.41, "rev-vdW-DF2": -4.11}}, "energy_to_part_it_into_its_two_neutral_defects_eV": {"HSE06": 0.38, "r²SCAN+rVV10": 0.33, "rev-vdW-DF2": 0.25}, "charge_with_the_Fermi_level_at_mid_gap": {"HSE06": "-1", "screened hybrid": "-1", "r²SCAN+rVV10": "-1", "rev-vdW-DF2": "-1"}, "charges_stable_within_the_gap": {"HSE06": [0, -1], "screened hybrid": [0, -1]}, "charge_transition_levels": [{"transition": "(+1/0)", "caution": "Some of these results are doubtful; see the notes after them.", "from_the_vacuum_eV": {"HSE06": -6.01, "screened hybrid": -5.99, "r²SCAN+rVV10": -5.88, "rev-vdW-DF2": -5.81, "r²SCAN+rVV10 with spin–orbit coupling": -5.81}, "above_the_valence_band_eV": {"HSE06": -0.29, "screened hybrid": 0.0, "r²SCAN+rVV10": -0.3, "rev-vdW-DF2": -0.28, "r²SCAN+rVV10 with spin–orbit coupling": -0.33}, "below_the_conduction_band_eV": {"HSE06": 2.27, "screened hybrid": 2.44, "r²SCAN+rVV10": 1.87, "rev-vdW-DF2": 1.77, "r²SCAN+rVV10 with spin–orbit coupling": 1.79}, "notes_on_the_results": {"caution": ["At the charge +1 the carrier is lower when spread over the cell in HSE06, where a higher state that holds it is counted."]}}, {"transition": "(0/-1)", "from_the_vacuum_eV": {"HSE06": -5.06, "screened hybrid": -5.07, "r²SCAN+rVV10": -5.06, "rev-vdW-DF2": -5.09, "r²SCAN+rVV10 with spin–orbit coupling": -5.04}, "above_the_valence_band_eV": {"HSE06": 0.66, "screened hybrid": 0.91, "r²SCAN+rVV10": 0.52, "rev-vdW-DF2": 0.44, "r²SCAN+rVV10 with spin–orbit coupling": 0.44}, "below_the_conduction_band_eV": {"HSE06": 1.32, "screened hybrid": 1.52, "r²SCAN+rVV10": 1.05, "rev-vdW-DF2": 1.05, "r²SCAN+rVV10 with spin–orbit coupling": 1.03}}], "agreement_of_the_methods": "HSE06, r²SCAN+rVV10 and rev-vdW-DF2 agree on the sign of the formation energy from the elements, and span 0.36 eV, or 15% of the largest. HSE06, screened hybrid, r²SCAN+rVV10 and rev-vdW-DF2 agree on its charge at mid-gap. From the vacuum, the 4 functionals' (+1/0) levels span 0.20 eV, or 10% of HSE06's gap. From the vacuum, the 4 functionals' (0/-1) levels span 0.03 eV, or 2% of HSE06's gap.", "states": [{"charge": 1, "method": "HSE06", "net_spin_μB": 0, "structure": "One Nb lies 0.22 Å sideways from a site of Mo, with 1 O at 1.96 Å, 5 Se at 2.56 and 2.60 (×4) Å and 6 Mo at 3.03 (×2), 3.30 (×2) and 3.54 (×2) Å. One O lies 0.68 Å inwards and 0.06 Å sideways from a site of Se, with 1 Nb at 1.96 Å and 2 Mo at 2.07 Å. The two sites are 2.52 Å apart. The Nb and the O are 1.96 Å apart.", "Bader_charges_e": ["Nb +1.72", "O -1.14"], "one_electron_levels_in_the_gap_eV": {"HSE06": ["0.31: empty, 58% on Mo, 31% on Se, 8% on Nb"], "r²SCAN+rVV10 with spin–orbit coupling": ["0.06 (×2): empty"]}, "charge_correction_eV": 0.7, "nearest_atoms": ["Nb 0.00 -0.86 -0.03", "O 0.00 0.86 0.90", "Mo -1.57 1.73 -0.14", "Mo 1.57 1.73 -0.14", "Se 1.65 -2.01 1.61", "Se -1.65 -2.01 1.61", "Se 1.67 -2.06 -1.65", "Se -1.66 -2.06 -1.65", "Se 0.00 0.84 -1.95", "Se 3.19 0.84 1.60", "Se -3.19 0.84 1.60", "Se 1.60 3.59 1.57", "Se -1.60 3.59 1.57", "Mo -3.29 -1.06 -0.03", "Mo 3.29 -1.06 -0.03", "Mo 1.72 -3.96 0.00", "Mo -1.72 -3.96 0.00", "Mo 0.00 4.59 -0.07"]}, {"charge": 0, "method": "HSE06", "net_spin_μB": 1, "structure": "One Nb lies 0.19 Å sideways from a site of Mo, with 1 O at 2.00 Å, 5 Se at 2.57 and 2.59 (×4) Å and 6 Mo at 3.06 (×2), 3.29 (×2) and 3.49 (×2) Å. One O lies 0.69 Å inwards and 0.05 Å sideways from a site of Se, with 1 Nb at 2.00 Å and 2 Mo at 2.06 Å. The two sites are 2.52 Å apart. The Nb and the O are 2.00 Å apart.", "largest_moments_μB": ["Mo 0.38", "Mo 0.38", "Nb 0.12"], "Bader_charges_e": ["Nb +1.71", "O -1.14"], "one_electron_levels_in_the_gap_eV": {"HSE06": ["1.83: up, empty, 77% on Mo, 22% on Se", "0.66: down, empty, 55% on Mo, 30% on Se, 12% on Nb"], "r²SCAN+rVV10 with spin–orbit coupling": ["0.20: empty"]}, "nearest_atoms": ["Nb 0.00 -0.88 -0.06", "O 0.00 0.88 0.89", "Mo -1.56 1.75 -0.14", "Mo 1.56 1.75 -0.14", "Se 1.64 -1.98 1.61", "Se -1.64 -1.98 1.61", "Se 1.66 -2.03 -1.68", "Se -1.66 -2.03 -1.68", "Se 0.00 0.87 -1.95", "Se 3.18 0.85 1.58", "Se -3.18 0.85 1.58", "Se -1.60 3.60 1.57", "Se 1.60 3.60 1.57", "Mo 3.29 -1.04 -0.04", "Mo -3.29 -1.04 -0.04", "Mo -1.69 -3.93 -0.01", "Mo 1.69 -3.93 -0.01", "Mo 0.00 4.61 -0.07"]}, {"charge": -1, "method": "HSE06", "net_spin_μB": 0, "structure": "One Nb lies 0.13 Å sideways from a site of Mo, with 1 O at 2.05 Å, 5 Se at 2.56 (×2) and 2.58 (×3) Å and 6 Mo at 3.09 (×2), 3.28 (×2) and 3.39 (×2) Å. One O lies 0.69 Å inwards from a site of Se, with 1 Nb at 2.05 Å and 2 Mo at 2.05 Å. The two sites are 2.51 Å apart. The Nb and the O are 2.05 Å apart.", "Bader_charges_e": ["Nb +1.68", "O -1.15"], "one_electron_levels_in_the_gap_eV": {"HSE06": ["0.02: filled, 57% on Mo, 29% on Se, 9% on Nb, 5% on O", "0.10: filled, 65% on Mo, 27% on Se, 7% on Nb"], "r²SCAN+rVV10 with spin–orbit coupling": ["0.03 (×2): filled", "0.09 (×2): filled"]}, "charge_correction_eV": 0.73, "nearest_atoms": ["Nb 0.00 -0.90 -0.11", "O 0.00 0.90 0.88", "Mo -1.54 1.78 -0.14", "Mo 1.54 1.78 -0.14", "Se 1.62 -1.92 1.61", "Se -1.62 -1.92 1.61", "Se 1.66 -2.00 -1.72", "Se -1.66 -2.00 -1.72", "Se 0.00 0.90 -1.95", "Se 3.18 0.88 1.57", "Se -3.18 0.88 1.57", "Se -1.60 3.63 1.58", "Se 1.60 3.63 1.58", "Mo 1.64 -3.87 -0.02", "Mo -1.63 -3.87 -0.02", "Mo -3.28 -1.02 -0.06", "Mo 3.28 -1.02 -0.06", "Mo 0.00 4.64 -0.07"]}], "run_times": ["r²SCAN+rVV10 single point in our DFT code (48 atoms): 16 s on 4 vCPUs (AMD EPYC).", "r²SCAN+rVV10 rough relaxations of the search, up to eight in turn, in our DFT code, 15 runs (48 atoms): 69 to 1,526 s each on 4 vCPUs (AMD EPYC 9755).", "relaxations with a learned potential, and not DFT (48 atoms): 2 s on one shared H100.", "relaxations with the learned potential PET-MAD, and not DFT (48 atoms): 59 s on 16 vCPUs (Intel Xeon).", "r²SCAN+rVV10 single point in our DFT code, 5 runs (108 atoms): 47 to 193 s each on 16 vCPUs (AMD EPYC, AMD EPYC 9755, Intel Xeon 6975P-C).", "r²SCAN+rVV10 relaxation in our DFT code, 7 runs (108 atoms): 122 to 625 s each on 16 vCPUs (AMD EPYC 9755, Intel Xeon 6975P-C, Intel Xeon Platinum 8375C, Intel Xeon Platinum 8488C).", "HSE06 single point in our DFT code (108 atoms): 20 s on one H200.", "HSE06 relaxation in our DFT code, 4 runs (108 atoms): 14 to 24 s each on one H100.", "HSE06 search for a lower electronic state in our DFT code, 3 runs (108 atoms): 61 to 143 s each on one H100.", "r²SCAN+rVV10 search for a lower electronic state in our DFT code, 3 runs (108 atoms): 614 to 1,250 s each on 16 vCPUs (AMD EPYC 9755, Intel Xeon 6975P-C, Intel Xeon Platinum 8375C).", "screened hybrid single point in our DFT code (108 atoms): 43 s on one H200.", "screened hybrid single point with a search for a lower electronic state in our DFT code, 3 runs (108 atoms): 57 to 131 s each on one H100.", "rev-vdW-DF2 single point in our DFT code (108 atoms): 37 s on 16 vCPUs (AMD EPYC).", "rev-vdW-DF2 relaxation with a search for a lower electronic state in our DFT code, 3 runs (108 atoms): 136 to 387 s each on 16 vCPUs (AMD EPYC 9755, Intel Xeon 6975P-C).", "r²SCAN+rVV10 spin–orbit single point in our DFT code (108 atoms): 20 s on one H200.", "r²SCAN+rVV10 spin–orbit single point with a search for a lower electronic state in our DFT code, 3 runs (108 atoms): 24 to 55 s each on one H100."]}